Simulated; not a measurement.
{"formula": "Fe2MnGa", "space_group": "Fm-3m", "property": "relaxed structure and ground state", "method": {"name": "optB86b-vdW", "program": "VASP 6.6.1", "in_general": "The crystal is relaxed with density functional theory in VASP, a plane-wave PAW code, using optB86b-vdW, a nonlocal van der Waals functional, with spin. DFT starts from a learned potential's guess (PET-MAD or PET-OMat) where that lies near the starting structure, and from the starting structure too where the guess goes far. A few collinear magnetic orders are tried wherever a moment survives, and the relaxation keeps the starting symmetry unless such an order lowers it. All this is at 0 K, for perfectly ordered crystals, without zero-point energy, spin–orbit coupling or a Hubbard U. VASP gives the energies, forces and stresses, and our own optimiser moves the atoms and the cell, with the stress corrected for the finite cutoff.", "caveats": ["This functional's exchange is a GGA's, which makes a magnetic insulator's gap far too narrow, or closes it. In our test rev-vdW-DF2 gave NiCl₂ 1.0 eV, where HSE06 gave 4.2."]}, "notes": ["This functional's exchange is a GGA's, which makes a magnetic insulator's gap far too narrow, or closes it. In our test rev-vdW-DF2 gave NiCl₂ 1.0 eV, where HSE06 gave 4.2."], "values": {"volume_Å3_per_atom": 11.24, "density_g_per_cm3": 8.73, "band_gap_eV": 0.0, "magnetic_order": "antiferromagnetic", "net_spin_moment_μB_per_formula_unit": 0.0, "largest_atomic_spin_moment_μB": 2.26}, "structure": {"cell": {"a": 5.645}, "sites": [["Fe", "8c", 0.25, 0.25, 0.25], ["Mn", "4a", 0, 0, 0], ["Ga", "4b", 0.5, 0.5, 0.5]], "relaxed_in": "optB86b-vdW", "starting_structure": "a calculated one from the Materials Project", "before_relaxation": {"space_group": "Fm-3m", "cell": {"a": 5.693}, "sites": [["Fe", "8c", 0.25, 0.25, 0.25], ["Mn", "4a", 0, 0, 0], ["Ga", "4b", 0.5, 0.5, 0.5]]}}, "notes_on_the_results": {"notes": ["Relaxed Fe₂MnGa: space group Fm-3m, 4 atoms in the primitive cell, 11.24 Å³ per atom, 8.73 g/cm³", "Neighbours: Fe has 4 Ga at 2.44 Å, 4 Mn at 2.44 Å and 6 Fe at 2.82 Å. Mn has 8 Fe at 2.44 Å and 6 Ga at 2.82 Å. Ga has 8 Fe at 2.44 Å and 6 Mn at 2.82 Å. The shortest Mn–Mn distance is 3.99 Å and Ga–Ga 3.99 Å.", "Elemental Fe couldn't be calculated in optB86b-vdW, so there is no formation energy.", "Magnetism: antiferromagnetic, with no net moment. Spins are opposed in half of the Mn–Mn pairs at 3.99 Å and in all at 5.64 Å. The spins form alternating (111) layers, 3.3 Å apart. The moments within atomic spheres, whose radii are about 0.4 of each atom's shortest bond and so grow with it, are Mn ±2.26 μB.", "This is the lowest state found from 13 collinear starts. On the structure relaxed from parallel spins, rougher runs with fewer k-points give the states these energies in meV per Mn, by the share of Mn–Mn pairs that are opposed: this order (half at 3.99 Å), −23; 2/3 at 3.99 Å, −22; parallel, 0; no moments, +669. With each relaxed and with the full k-points, this state lies 23 meV per Mn below parallel spins.", "Band gap (optB86b-vdW): none, so it is a metal. The density of states at the Fermi level, averaged over about 0.1 eV, is 0.30 per eV per atom."]}, "run_times": {"this_calculation": ["The learned potential PET-OMat, first guess at the structure, which DFT may not use (4 atoms): 9 s on 4 vCPUs (AMD EPYC).", "VASP, optB86b-vdW single point, 17 runs: from 29 s (4 atoms, 8×8×8 k-mesh, light settings) to 5.2 min (8 atoms, 1,372 k-points, spin-polarised) on 16 vCPUs, summing to 29 min.", "The learned potential PET-OMat, finite-difference Hessian to precondition DFT's relaxation, 7 runs: from 8 s to 9 s (both of those: 4 atoms) on 4 vCPUs (Intel Xeon), summing to 59 s.", "VASP, optB86b-vdW relaxation, 8 runs: from 50 s (4 atoms, 432 k-points, 3 steps) to 14 min (8 atoms, 1,372 k-points, spin-polarised, 3 steps) on 16 vCPUs, summing to 36 min.", "VASP, optB86b-vdW single point with band energies (8 atoms, 1,372 k-points, bands at 150 k-points, spin-polarised): 10 min on 16 vCPUs (Intel Xeon).", "Together these used 20 vCPU-hours."]}}